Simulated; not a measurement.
{"formula": "K2CuGa3Se6", "space_group": "C2/c", "property": "orbital make-up of the electronic states", "method": {"name": "r²SCAN+rVV10, with Löwdin's projections of the states", "program": "our DFT code", "known_error": "In our tests on 61 crystals, our DFT code and VASP agreed within 0.05 eV on a centre and 1 point on a share nine times in ten, but another choice of orbitals often changes a share by 10 to 60% of itself, and typically moves a centre by 0.1 eV, or by 0.3 for an early metal's d and 0.7 for a metal's p."}, "notes": ["Our DFT code projects the states on free atoms' orbitals, made orthogonal by Löwdin's method, and our own script averages over energy, so counts and shares are approximate.", "A shell's centre is the mean energy of the middle 80% of its filled states, over all its element's atoms, and its marks are the means around their 10% and 90% points. Its count includes its share of the bonds, so a formally empty shell has one too.", "Energies are from the valence-band top, and states are counted down to −12 eV, or −17 for K 3p, Ga 4s, Ga 4p and Se 4p. A shell may have gaps between its marks, so its centre is a mean and needn't be a level. Weight in a distant band can pull a mark far out, and the centre too.", "The shares of the highest filled and the lowest empty state are means over any states that are degenerate with them. Those within 0.3 eV can differ, since a flatter band nearby can outweigh that state.", "These states are calculated without spin–orbit coupling, which would split Se 4p.", "The remaining notes are on the crystal's structure and ground state.", "r²SCAN+rVV10 puts Cu's and Ag's filled d levels too high, so such a compound's gap is typically 0.6 to 1.1 eV too narrow, and can close."], "caution": "Some of these results are doubtful; see the notes after them.", "structure": {"cell": {"a": 10.986, "b": 11.01, "c": 20.649, "beta": 97.7}, "sites": [["K", "8f", 0.0861, 0.1924, 0.0811], ["K", "8f", 0.1706, 0.4331, 0.4187], ["Cu", "8f", 0.2505, 0.3129, 0.2501], ["Ga", "4e", 0, 0.0576, 0.25], ["Ga", "4e", 0, 0.5679, 0.25], ["Ga", "8f", 0.0336, 0.1874, 0.8817], ["Ga", "8f", 0.2173, 0.437, 0.6192], ["Se", "8f", 0.0867, 0.3003, 0.5484], ["Se", "8f", 0.1008, 0.4336, 0.1814], ["Se", "8f", 0.114, 0.0569, 0.6798], ["Se", "8f", 0.1349, 0.1922, 0.3186], ["Se", "8f", 0.1497, 0.3177, 0.82], ["Se", "8f", 0.1887, 0.0741, 0.9518]], "relaxed_in": "r²SCAN+rVV10", "starting_structure": "a measured one from the Crystallography Open Database"}, "values": {"filled_shells": {"K 3p": {"electrons_per_atom": 6.0, "centre_eV": -13.94, "lower_mark_eV": -14.1, "upper_mark_eV": -13.6}, "Cu 3d": {"electrons_per_atom": 9.8, "centre_eV": -1.19, "lower_mark_eV": -2.8, "upper_mark_eV": -0.2}, "Ga 4s": {"electrons_per_atom": 1.0, "centre_eV": -7.41, "lower_mark_eV": -13.6, "upper_mark_eV": -4.5}, "Ga 4p": {"electrons_per_atom": 1.7, "centre_eV": null, "lower_mark_eV": null, "upper_mark_eV": -1.9}, "Se 4p": {"electrons_per_atom": 4.7, "centre_eV": -2.69, "lower_mark_eV": -5.5, "upper_mark_eV": -0.8}}, "shares_within_0.3_eV_of_the_valence_band_top_percent": {"Cu 3d": 50, "Se 4p": 45, "Ga 4p": 1, "the rest": 4}, "shares_within_0.3_eV_of_the_conduction_band_bottom_percent": {"Ga 4s": 30, "Se 4p": 23, "Ga 4p": 4, "Cu 3d": 1, "the rest": 41}, "shares_of_the_highest_filled_state_percent": {"Se 4p": 54, "Cu 3d": 42, "Ga 4p": 1, "the rest": 3}, "shares_of_the_lowest_empty_state_percent": {"Ga 4s": 29, "Se 4p": 18, "Ga 4p": 3, "Cu 3d": 1, "the rest": 49}}, "ground_state": {"method": "r²SCAN+rVV10", "program": "our DFT code", "energy_above_hull_meV_per_atom": 0, "magnetic_order": "none"}, "notes_on_the_results": {"notes": ["Part of Ga 4p lies far down, among the s bands, which pull its lower mark down to −13.2 eV, and can pull its centre too, which comes out at −5.83 eV, so neither is given as a value.", "The highest energy at which K 3p holds most of the states is −13.65 eV, with no empty range between that and the next filled states.", "The rest of the states lies in shells that aren't named, such as most elements' outer s, or in no orbital, as between the atoms. At the conduction-band bottom it is so large that the named shells are a poor description. Most metals' empty p shells aren't projected on, so their neighbours' counts and shares take in part of that weight."]}, "run_times": {"this_property": ["Our DFT code, r²SCAN+rVV10 single point with density of states (48 atoms, 48 k-points, 147-point k-mesh for the density of states): 12 min on 16 vCPUs (Intel Xeon)."]}}